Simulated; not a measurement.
{"formula": "C6H18Cl2N2O4", "space_group": "P1", "property": "orbital make-up of the electronic states", "method": {"name": "r²SCAN+rVV10, with Löwdin's projections of the states", "program": "our DFT code", "known_error": "In our tests on 61 crystals, our DFT code and VASP agreed within 0.05 eV on a centre and 1 point on a share nine times in ten, but another choice of orbitals often changes a share by 10 to 60% of itself, and typically moves a centre by 0.1 eV, or by 0.3 for an early metal's d and 0.7 for a metal's p."}, "notes": ["Our DFT code projects the states on free atoms' orbitals, made orthogonal by Löwdin's method, and our own script averages over energy, so counts and shares are approximate.", "A shell's centre is the mean energy of the middle 80% of its filled states, over all its element's atoms, and its marks are the means around their 10% and 90% points. Its count includes its share of the bonds, so a formally empty shell has one too.", "What a shell has below the lowest energy that is counted, as in the 2s bands of N, O and F, is left out, so its count can be short.", "Energies are from the valence-band top, and states are counted down to −12 eV. A shell may have gaps between its marks, so its centre is a mean and needn't be a level. Weight in a distant band can pull a mark far out, and the centre too.", "The shares of the highest filled and the lowest empty state are means over any states that are degenerate with them. Those within 0.3 eV can differ, since a flatter band nearby can outweigh that state.", "The rest of the states lies in shells that aren't named, such as most elements' outer s, or in no orbital, as between the atoms.", "The remaining notes are on the crystal's structure and ground state.", "In a crystal of molecules, the gap in r²SCAN+rVV10 was typically 35 to 45% narrower than by G₀W₀ in our tests."], "values": {"filled_shells": {"C 2p": {"electrons_per_atom": 2.6, "centre_eV": -4.6, "lower_mark_eV": -8.3, "upper_mark_eV": -1.8}, "H 1s": {"electrons_per_atom": 0.5, "centre_eV": -5.35, "lower_mark_eV": -8.9, "upper_mark_eV": -2.1}, "O 2p": {"electrons_per_atom": 4.8, "centre_eV": -3.36, "lower_mark_eV": -7.5, "upper_mark_eV": -0.6}, "N 2p": {"electrons_per_atom": 3.9, "centre_eV": -6.9, "lower_mark_eV": -8.5, "upper_mark_eV": -3.6}, "Cl 3p": {"electrons_per_atom": 5.7, "centre_eV": -0.48, "lower_mark_eV": -1.4, "upper_mark_eV": -0.2}}, "shares_within_0.3_eV_of_the_valence_band_top_percent": {"Cl 3p": 69, "O 2p": 20, "C 2p": 7, "N 2p": 2, "H 1s": 1, "the rest": 1}, "shares_within_0.3_eV_of_the_conduction_band_bottom_percent": {"C 2p": 54, "O 2p": 34, "H 1s": 4, "the rest": 8}, "shares_of_the_highest_filled_state_percent": {"Cl 3p": 76, "O 2p": 10, "C 2p": 8, "N 2p": 2, "H 1s": 2, "the rest": 1}, "shares_of_the_lowest_empty_state_percent": {"C 2p": 53, "O 2p": 33, "H 1s": 4, "the rest": 9}}, "structure": {"cell": {"a": 5.407, "b": 7.357, "c": 7.958, "alpha": 79.45, "beta": 72.36, "gamma": 69.53}, "sites": [["C", "1a", 0, 0, 0], ["C", "1a", 0.0113, 0.1223, 0.8224], ["C", "1a", 0.286, 0.9007, 0.0244], ["C", "1a", 0.4772, 0.488, 0.5917], ["C", "1a", 0.7304, 0.237, 0.7924], ["C", "1a", 0.7551, 0.3714, 0.6228], ["H", "1a", 0.1219, 0.2241, 0.8152], ["H", "1a", 0.1298, 0.023, 0.7193], ["H", "1a", 0.2077, 0.3286, 0.3372], ["H", "1a", 0.2442, 0.4592, 0.1665], ["H", "1a", 0.3138, 0.7115, 0.4177], ["H", "1a", 0.346, 0.5714, 0.7039], ["H", "1a", 0.377, 0.3924, 0.5693], ["H", "1a", 0.6123, 0.6957, 0.9419], ["H", "1a", 0.6029, 0.3282, 0.9008], ["H", "1a", 0.608, 0.7181, 0.4438], ["H", "1a", 0.6123, 0.5579, 0.3181], ["H", "1a", 0.6245, 0.1367, 0.786], ["H", "1a", 0.6377, 0.1889, 0.1576], ["H", "1a", 0.8571, 0.4731, 0.632], ["H", "1a", 0.8565, 0.0361, 0.2687], ["H", "1a", 0.9049, 0.1351, 0.4918], ["H", "1a", 0.9202, 0.2337, 0.142], ["H", "1a", 0.9045, 0.8888, 0.0085], ["O", "1a", 0.3421, 0.3862, 0.2549], ["O", "1a", 0.3697, 0.9481, 0.1303], ["O", "1a", 0.4289, 0.7628, 0.9165], ["O", "1a", 0.9234, 0.266, 0.4721], ["N", "1a", 0.5058, 0.6275, 0.4316], ["N", "1a", 0.8438, 0.121, 0.1501], ["Cl", "1a", 0.8629, 0.8566, 0.5078], ["Cl", "1a", 0.9368, 0.5317, 0.0228]], "relaxed_in": "r²SCAN+rVV10", "starting_structure": "a measured one from the Crystallography Open Database"}, "ground_state": {"method": "r²SCAN+rVV10", "program": "our DFT code", "energy_above_hull_meV_per_atom": 107, "magnetic_order": "none"}, "run_times": {"this_property": ["Our DFT code, r²SCAN+rVV10 single point with density of states (32 atoms, 80 k-points, 768-point k-mesh for the density of states): 67 s on 16 vCPUs (AMD EPYC)."]}}